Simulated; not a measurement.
{"formula": "Mg6Rh5Ir", "space_group": "Immm", "property": "optical response and colour of a metal", "method": {"name": "r²SCAN", "program": "dft", "known_error": "In our tests on 21 metals, its reflectance near 633 nm missed the measured one by 4 percentage points in the median, but by 19 to 28 in copper, TiN and AuAl₂, and in an earlier test by 38 in VN."}, "notes": ["The spectrum is that of independent particles, without local fields or spin–orbit coupling. The free electrons' damping isn't calculated, but taken as 0.1 eV. The transitions between bands are smeared by 0.1 eV, and their lifetimes, which would smooth peaks and dips, are left out.", "A reflectance is a flat surface's at normal incidence, and the colour is that of its mirror reflection in daylight. They and ε are means over polarisations. The film is free-standing and has that mean ε, and the sunlight is AM1.5G. The sphere is far smaller than the wavelength, and a value for a range is a mean over photon energy.", "The lowest plasmon is taken as the first energy at which ε₁ rises through zero with an ε₂ under 2, or under 5 if that zero is sharp. The strongest peak of energy loss can lie far higher. Over 8 eV ε₁ often grazes zero, so the plasmon can be many eV wide, and another zero could have counted. Its energy hasn't been tested against measurement."], "structure": {"cell": {"a": 4.371, "b": 6.178, "c": 13.113}, "sites": [["Mg", "4g", 0, 0.2492, 0], ["Mg", "8l", 0, 0.2504, 0.3331], ["Rh", "2b", 0, 0.5, 0.5], ["Rh", "4i", 0, 0, 0.1672], ["Rh", "4j", 0.5, 0, 0.334], ["Ir", "2c", 0.5, 0.5, 0]], "relaxed_in": "r²SCAN", "starting_structure": "a calculated one from the Alexandria database"}, "values": {"unscreened_plasma_energy_of_free_electrons_eV": 6.86, "least_unscreened_plasma_energy_over_polarisations_eV": 6.73, "polarisation_of_plasmon_and_onset": "none, as they are those of the mean ε", "lowest_plasmon_eV": 15.39, "interband_onset_eV": null, "reflectance_percent": {"450 nm": 50, "550 nm": 53, "633 nm": 60, "650 nm": 61}, "permittivity_at_633_nm": {"ε1": -6.5, "ε2": 9.6}, "interband_ε2": {"0.5 eV": 42, "0.75 eV": 20, "1 eV": 10, "1.25 eV": 7.6, "1.5 eV": 7.9, "2 eV": 9.0, "3 eV": 8.5, "5 eV": 5.5}, "plasmonic_quality_−ε1/ε2_at_633_nm": 0.68, "colour_CIELAB": {"L*": 78, "a*": 3, "b*": 4, "C*": 5}, "sunlight_absorbed_by_an_opaque_piece_percent": 29, "daylight_through_a_10_nm_film_percent": 40, "width_of_hyperbolic_range_eV": 0.0, "absorption_of_a_small_sphere_in_water_um2_per_um3": {"400 to 700 nm": 27, "700 to 1350 nm": 4.6}, "mean_interband_ε2_from_800_to_2500_nm": 15}, "ground_state": {"method": "r²SCAN", "program": "dft", "energy_above_hull_meV_per_atom": 16, "magnetic_order": "none"}, "notes_on_the_results": {"notes": ["The free electrons' plasma energy is 6.86 eV (6.9 along a, 6.9 along b and 6.7 along c). The mean ε₁ first rises through zero at 7.05 eV, but with an ε₂ of 2.3 that is too damped to count as a plasmon. With such a loss a zero counts only if its width is under a fifth of its energy, and this one's width is 3.46 eV. The lowest zero that is sharp, or has little loss, is the plasmon at 15.39 eV.", "Up to 8 eV, the mean ε₂ of the transitions between bands has a local peak of 9.4 at 2.6 eV. It is already over 1 at 0.3 eV, the lowest energy that is looked at, so no onset is given. A clear window, in which it stays under 1 just above the plasmon, is looked for only where the plasmon lies under 5 eV.", "Between 0.5 and 5 eV, a small sphere of it in water absorbs with its most prominent peak at 4.32 eV, where its cross-section for each volume is 79 μm² per μm³ and ε is −1.6 + 4.9i for the polarisation that absorbs most. The sphere's plasmon needs ε₁ near −3.5 and a small ε₂.", "From 4.58 eV to 4.94 eV, ε₁ is negative for one polarisation and positive for another. But to count as hyperbolic it has to be larger in size than ε₂ in both, and no such range is 0.05 eV wide. Within that stretch it comes nearest at 4.67 eV, where ε is −0.34 + 5.1i along a, 0.33 + 5.0i along b and −0.32 + 5.2i along c."]}, "run_times": {"this_property": ["r²SCAN single point with independent-particle optics (12 atoms, 320 k-points, 160-point k-mesh for the optics, 169 bands, k·p interpolation between the k-points): 3.8 min on 4 vCPUs (AMD EPYC)."]}}